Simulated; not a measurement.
{"property": "adsorption energy", "adsorbate": "InEt3", "adsorbate_name": "triethylindium", "adsorbate_formula": "C6H15In", "surface": "bare Cu(111)", "series": ["Adsorption of compounds of In on bare Cu(111), changing the ligands", "Adsorption of the compounds MEt3 on bare Cu(111), changing the central atom M", "Adsorption of InEt3 on the metals, nitrides and oxides that meet in selective deposition, changing the surface"], "definition": "The energy of the slab with one adsorbate, less those of the relaxed clean slab and the free adsorbate, so that a negative one means binding. It has no zero-point, thermal or spin–orbit term.", "method": "Plane-wave PAW DFT, with a dipole correction and Gaussian smearing of 0.2 eV, extrapolated to none. r²SCAN+rVV10 relaxed the slabs at a cutoff of 570 eV with a shifted 2×2 mesh, and their energies are single points with a shifted 3×3 mesh. rev-vdW-DF2 and vdW-DF2 each relaxed the lowest structure and its references again, with no search of its own (so a looser form may be lower in it) and with the slab scaled to its own lattice, at 510 eV (570 for vdW-DF2). The free adsorbate is in a box, at Γ with 0.01 eV of smearing, relaxed from a conformer that the learned potential OrbMol chose. The DFT code's cutoffs are the middle of a smooth edge, and its single points have its search for lower electronic states. The slab's runs have no spin.", "slab": "The slab was cut from the bulk crystal, with 4 atomic layers. The lowest 2 are held at the bulk's places. Its pattern was then repeated in a wider cell. Its cell has 108 Cu, and one adsorbate on one side, which is 0.67 per nm².", "search": "The learned potential PET-MAD with D3 and another learned potential proposed poses from 240 starts and 48 further moves. DFT took a few steps in 12 trials, and went on to relax 5. The search was for the whole molecule, and didn't look for its reactions, whose products may lie much lower. Starts were put in contact, so a barrier may lie between the gas and a structure here.", "known_errors": "Against 16 measured energies of NH₃ and small organic molecules on Cu, Ag, Au and Pt, r²SCAN+rVV10 failed our check. It missed them by 0.22 eV on average (31% of their mean), always binding too strongly, and changes between like cases by 0.22 eV (42%). The other methods' errors in the energies were 11% in rev-vdW-DF2, 34% in vdW-DF2 and 55% in RPBE (4 cases). None of those adsorbates had In. Against the RPA on its own structures, on Cu, Ru, Mo and TiN, r²SCAN+rVV10 bound molecules more strongly by 0.42 eV on average (44%, in 38 cases), and atoms and radicals by 0.45 eV (12%, in 17). rev-vdW-DF2 did so by 21% and 13%. In 70 random cases, two searches that were at least as thorough as this one differed by over 0.05 eV in five (by up to 1.2 eV, or about 50%), and in a sixth only one of them found a minimum with the molecule whole. So a lower structure is missed in a few per cent or more. In 25 cases, 1.3 to 2 times the area moved the energy by 0.02 eV on average (1%), and 0.19 at most. On ten metallic faces two more held layers moved CO's and O's energies by 0.06 eV on average (2%), and by 0.13 at most.", "adsorption_energy_eV": {"r²SCAN+rVV10": -1.53, "rev-vdW-DF2": -1.17, "vdW-DF2": -0.76}, "agreement": "The 3 functionals agree on the sign. They span 0.77 eV, or 50% of r²SCAN+rVV10's value.", "lower_product_from_another_start": {"about": "So in r²SCAN+rVV10 the whole adsorbate is at best metastable. The barrier to this wasn't calculated and may be high, and other products may lie lower.", "binding": "It is split into C4H10In (bonded to the surface's Cu) and C2H5 (bonded to the surface's Cu). Within the adsorbate 1 In–C bond opened.", "energy_from_the_same_zero_eV": {"r²SCAN+rVV10": -2.08, "rev-vdW-DF2": -1.57, "vdW-DF2": -0.98}}, "log10_of_the_desorption_rate_per_s": {"about": "Only an estimate, which takes the binding energy for the barrier. Its prefactor of 1e16 per second is assumed, and could be off by two or three powers of ten. Each 0.1 eV of error in the energy is about another, and r²SCAN+rVV10 mostly binds too strongly, so the true rate is probably higher, and may lie outside the range. A reaction may come first.", "150 °C": {"r²SCAN+rVV10": -2, "range_over_the_functionals": [-2, 7]}, "300 °C": {"r²SCAN+rVV10": 3, "range_over_the_functionals": [3, 9]}}, "in_r²SCAN+rVV10": {"geometry": {"about": "A bond here is a distance within 0.4 Å of the sum of two covalent radii, or 0.3 Å with H.", "binding": "Its In is bonded to 3 Cu of the surface, in a hollow with an atom of the next layer beneath it.", "bonds_to_the_surface": {"adsorbate In (which had bonds to 3 C) to surface Cu": {"ang": [2.78, 2.79, 2.79], "bond_index_ICOBI": [0.2, 0.2, 0.2]}}, "height_of_its_lowest_In_over_the_outermost_Cu_ang": 2.39, "its_most_changed_bonds_free_and_adsorbed_ang": {"In–C": [[2.185, 2.245], [2.185, 2.242], [2.185, 2.238]], "C–H": [[1.092, 1.103], [1.092, 1.102], [1.092, 1.102], [1.095, 1.098]]}, "angles_free_and_adsorbed_deg": {"at its bonded In": [[120.0, 120.0, 120.0], [110.1, 110.1, 110.2]]}, "largest_move_in_the_slab_but_for_H_ang": {"Cu": 0.03}, "shortest_distance_to_its_periodic_images_ang": 6.52}, "parts_of_the_energy_eV": {"straining_the_slab": 0.01, "straining_the_adsorbate": 0.46, "joining_the_two_in_those_shapes": -2.0}, "rVV10's_term_within_the_whole_eV": -0.73, "bader_charges_e": {"net_on_the_adsorbate's_atoms": -0.12, "at_its_closest_bonds_before_and_after": {"adsorbate In (which had bonds to 3 C)": [1.18, 1.0], "surface Cu": [-0.03, -0.04]}}, "dipole_of_the_free_adsorbate_debye": 0.01, "work_function_clean_and_covered_eV": [4.94, 4.67], "d_band_centre_of_the_clean_site_from_the_fermi_level_eV": {"Cu": -2.6}, "other_relaxed_structures": [{"binding": "Its In is bonded to 3 Cu of the surface, in a hollow with no atom of the next layer beneath it.", "closest_bonds": ["adsorbate In (which had bonds to 3 C) to surface Cu, 2.79 Å", "adsorbate In (which had bonds to 3 C) to surface Cu, 2.82 Å"], "energy_from_the_same_zero_eV": -1.48}], "structure": {"about": "In Å, from the slab's nearest atom, with z along the outward normal.", "cell_ang": [[13.081, 0.0, 0.0], [-6.541, 11.329, 0.0], [0.0, 0.0, 30.0]], "adsorbate": ["In -0.71 -3.76 2.39", "C -3.61 -4.76 3.27", "C -2.81 -3.48 3.11", "H -4.57 -4.59 3.78", "H -3.07 -5.53 3.84", "H -3.86 -5.21 2.30", "H -2.61 -3.02 4.09", "H -3.35 -2.73 2.53", "C -0.11 -0.76 3.28", "C 0.59 -2.10 3.14", "H -1.05 -0.84 3.83", "H 0.52 -0.02 3.80", "H -0.36 -0.33 2.30", "H 0.87 -2.50 4.12", "H 1.52 -2.01 2.57", "C 1.60 -5.80 3.27", "C 0.09 -5.74 3.08", "H 2.13 -5.77 2.30", "H 1.97 -4.95 3.84", "H 1.92 -6.72 3.77", "H -0.43 -5.80 4.05", "H -0.27 -6.59 2.49"], "nearest_atoms_of_the_slab": ["Cu 0.00 0.00 0.00", "Cu -4.37 -5.05 0.00", "Cu 2.19 -6.31 0.00", "Cu 0.00 -7.58 -0.01", "Cu -4.37 -2.52 -0.01", "Cu 2.19 -1.26 -0.01", "Cu 0.01 -2.53 0.01", "Cu -0.01 -5.05 0.02", "Cu -2.18 -3.78 0.02", "Cu 2.19 -3.79 0.00", "Cu -2.19 -6.31 -0.01", "Cu -2.18 -1.26 -0.01", "Cu 4.36 -5.05 0.00", "Cu -4.36 -7.57 0.00", "Cu -2.18 1.25 0.00", "Cu 0.00 2.51 0.00", "Cu 4.36 -7.57 0.00", "Cu -6.54 -6.31 0.00", "Cu 2.18 1.25 0.00", "Cu -6.54 -3.79 0.00", "Cu 2.18 -8.83 0.00", "Cu -2.18 -8.82 0.00", "Cu -4.36 -0.01 0.00", "Cu 4.36 -2.53 0.00"]}}, "as_the_other_functionals_relaxed_it": {"rev-vdW-DF2": {"lattice_longer_by_percent": 1.3, "bond_from_its_In_to_Cu_ang": 2.83}, "vdW-DF2": {"lattice_longer_by_percent": 5.4, "binding": "Its In is near enough to the surface's Cu for a long or partial bond.", "distance_from_its_In_to_Cu_ang": 3.2}}, "orbital_levels_from_the_vacuum_eV": {"about": "An empty level within 1.2 eV of the vacuum is left out.", "r²SCAN+rVV10": {"free_adsorbate": {"highest_filled": -5.48, "lowest_empty": -1.36}}}, "runs_below": "They are those on the slab with its adsorbate, and any that ran out of memory. The references' had like inputs, and are left out with their warnings. The first steps were stopped after six on purpose, which the DFT code can call a failure.", "run_times": ["run in the DFT code that needed more memory, 3 runs: 48 to 192 s each on 8 vCPUs (AMD EPYC).", "relaxations with a learned potential, and not DFT (130 atoms): 38 s on one shared H100.", "search for poses with the learned potential PET-MAD-S 1.6.0 and D3 (130 atoms): 1,544 s on 16 vCPUs (Intel Xeon).", "r²SCAN+rVV10 first steps from several poses in the DFT code, 4 runs (130 atoms): 1,563 to 2,998 s each on 8 vCPUs (AMD EPYC).", "r²SCAN+rVV10 relaxation, 5 runs (130 atoms): 230 to 5,024 s each on 8 vCPUs (AMD EPYC).", "r²SCAN+rVV10 single point, 3 runs (130 atoms): 581 to 1,479 s each on 16 vCPUs (AMD EPYC).", "rev-vdW-DF2 relaxation, 2 runs (130 atoms): 1,031 to 1,126 s each on 8 vCPUs (AMD EPYC).", "rev-vdW-DF2 single point, 2 runs (130 atoms): 165 to 180 s each on 16 vCPUs (AMD EPYC, Intel Xeon).", "vdW-DF2 relaxation, 2 runs (130 atoms): 749 to 808 s each on 16 vCPUs (AMD EPYC).", "vdW-DF2 single point, 2 runs (130 atoms): 92 to 159 s each on 32 vCPUs (AMD EPYC)."]}